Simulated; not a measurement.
{"formula": "Sc2TaAl9", "space_group": "P4/mmm", "property": "orbital make-up of the electronic states", "method": {"name": "r²SCAN, with Löwdin's projections of the states", "program": "our DFT code", "known_error": "In our tests on 61 crystals, our DFT code and VASP agreed within 0.05 eV on a centre and 1 point on a share nine times in ten, but another choice of orbitals often changes a share by 10 to 60% of itself, and typically moves a centre by 0.1 eV, or by 0.3 for an early metal's d and 0.7 for a metal's p."}, "notes": ["Our DFT code projects the states on free atoms' orbitals, made orthogonal by Löwdin's method, and our own script averages over energy, so counts and shares are approximate.", "A shell's centre is the mean energy of the middle 80% of its filled states, over all its element's atoms, and its marks are the means around their 10% and 90% points. Its count includes its share of the bonds, so a formally empty shell has one too.", "Energies are from the Fermi level, and states are counted down to −17 eV. A shell may have gaps between its marks, so its centre is a mean and needn't be a level. Weight in a distant band can pull a mark far out, and the centre too.", "Densities of states are of both spins, and are converged to about 5%, except beside narrow peaks and in dips. Those at the Fermi level are averaged over about 0.1 eV, so beside a steep edge they take in its tail.", "The rest of the states lies in shells that aren't named, such as most elements' outer s, or in no orbital, as between the atoms. Most metals' empty p shells aren't projected on, so their neighbours' counts and shares take in part of that weight.", "The d shell of Sc is wide enough to take in part of the neighbours' states, so its weight in the filled states and at the Fermi level can be too high.", "These states are calculated without spin–orbit coupling, which would split Ta 5d."], "values": {"filled_shells": {"Sc 3d": {"electrons_per_atom": 2.2, "centre_eV": -2.26, "lower_mark_eV": -5.4, "upper_mark_eV": -0.5}, "Ta 5d": {"electrons_per_atom": 4.4, "centre_eV": -2.92, "lower_mark_eV": -5.9, "upper_mark_eV": -0.6}, "Al 3p": {"electrons_per_atom": 2.2, "centre_eV": -4.07, "lower_mark_eV": -8.2, "upper_mark_eV": -1.2}}, "states_at_the_fermi_level_per_eV_per_atom": 0.38, "mean_states_per_eV_per_atom_in_ranges_from_the_fermi_level": {"−1.5 to 0 eV": 0.32, "−0.3 to 0 eV": 0.28, "0 to 0.3 eV": 0.48, "0 to 1.5 eV": 0.53}, "shares_at_the_fermi_level_percent": {"Al 3p": 34, "Sc 3d": 23, "Ta 5d": 21, "the rest": 22}, "states_at_the_fermi_level_per_eV_per_atom_of_its_element": {"Sc 3d": 0.52, "Ta 5d": 0.97, "Al 3p": 0.17}}, "structure": {"cell": {"a": 4.049, "c": 12.123}, "sites": [["Sc", "2g", 0, 0, 0.3302], ["Ta", "1a", 0, 0, 0], ["Al", "1c", 0.5, 0.5, 0], ["Al", "2e", 0, 0.5, 0.5], ["Al", "2h", 0.5, 0.5, 0.3301], ["Al", "4i", 0, 0.5, 0.1615]], "relaxed_in": "r²SCAN", "starting_structure": "a calculated one from the Alexandria database"}, "ground_state": {"method": "r²SCAN", "program": "our DFT code", "energy_above_hull_meV_per_atom": 57, "magnetic_order": "none"}, "notes_on_the_results": {"notes": ["Within 1.5 eV of the Fermi level the density of states, per eV and atom and averaged over about 0.1 eV, is highest (0.64) at +1.25 eV. Within 1.5 eV of the Fermi level it is lowest (0.25) at −0.20 eV."]}, "run_times": {"this_property": ["Our DFT code, r²SCAN single point with density of states (12 atoms, 243 k-points, 1,536-point k-mesh for the density of states): 11 s on 16 vCPUs (AMD EPYC)."]}}